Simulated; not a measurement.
{"formula": "MgZn3O4", "space_group": "Pmn2_1", "property": "elastic stiffness", "method": {"name": "r²SCAN, from the stresses under strains of about 1% with the atoms relaxed, at 0 K", "program": "dft", "known_error": "In our tests of r²SCAN on semiconductors and insulators without moments, the bulk modulus was typically 6% from the measured one (167 crystals), and the shear modulus 4%, mostly too high (57)."}, "notes": ["The constants are the independent ones, in Voigt's notation, with x along a and y in the plane of a and b.", "The first three moduli are a polycrystal's, as Hill's means of Reuss's and Voigt's bounds, and they give the sound speeds and the Debye temperature. The hydrostatic bulk modulus is a single crystal's, in the limit of zero pressure. The minimum conductivity is Cahill's estimate of what vibrations alone would carry in the same solid fully disordered, at high temperature, and isn't the crystal's.", "An elastically stable crystal can still have unstable vibrations.", "The remaining notes are on the crystal's structure and ground state.", "The gap of an oxide of Zn, Cd, In or tetravalent Sn in r²SCAN is often half the real one."], "structure": {"cell": {"a": 6.486, "b": 5.617, "c": 5.187}, "sites": [["Mg", "2a", 0, 0.1659, 0], ["Zn", "2a", 0, 0.8307, 0.4997], ["Zn", "4b", 0.2499, 0.3342, 0.5], ["O", "2a", 0, 0.1657, 0.6195], ["O", "2a", 0, 0.8339, 0.1175], ["O", "4b", 0.2487, 0.3326, 0.1178]], "relaxed_in": "r²SCAN", "starting_structure": "a calculated one from the Alexandria database"}, "values": {"bulk_modulus_GPa": 143, "shear_modulus_GPa": 43.8, "young_modulus_GPa": 119, "poisson_ratio": 0.36, "elastically_stable": true, "elastic_constants_GPa": {"C11": 207, "C12": 121, "C13": 107, "C22": 206, "C23": 107, "C33": 204, "C44": 41.6, "C55": 41.7, "C66": 42.6}, "density_g_per_cm3": 5.0, "hydrostatic_bulk_modulus_GPa": 143, "bulk_modulus_bounds_GPa": [143, 143], "shear_modulus_bounds_GPa": [43.7, 44.0], "universal_anisotropy_index": 0.03, "bulk_over_shear_modulus": 3.26, "young_moduli_along_x_y_z_GPa": [122, 122, 134], "linear_compressibilities_along_x_y_z_per_TPa": [2.21, 2.22, 2.57], "longitudinal_sound_speed_km_per_s": 6.35, "transverse_sound_speed_km_per_s": 2.96, "mean_sound_speed_km_per_s": 3.33, "debye_temperature_K": 436, "minimum_lattice_thermal_conductivity_W_per_m_K": 1.3}, "ground_state": {"method": "r²SCAN", "program": "dft", "energy_above_hull_meV_per_atom": 24, "magnetic_order": "none"}, "run_times": {"this_property": ["r²SCAN relaxation in a fixed cell for the elastic constants, 6 runs (16 atoms, 96 k-points, 4 steps): 13 to 19 s each on 16 vCPUs (AMD EPYC), summing to 97 s."]}}